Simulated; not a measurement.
{"formula": "K3Ce2TiS6", "space_group": "C2/m", "property": "band gap", "method": {"name": "HSE06, without phonons or spin–orbit coupling", "program": "dft", "known_error": "In our tests on 44 magnetic insulators of 3d metals, HSE06 missed the measured gap, mostly an edge of absorption, by 0.7 eV on average, and was usually too wide."}, "notes": ["Whether the gap is direct is judged in the zone of the magnetic cell, which is twice as large as the crystal's primitive cell and folds its bands.", "HSE06 can hold up moments and open a false gap in a compound that is really a metal, as many with one d electron or a mixed valence are.", "The remaining notes are on the crystal's structure and ground state.", "r²SCAN leaves the 4f electron of trivalent Ce at the Fermi level, which can make an insulator a metal. A partly filled 4f shell has several states in r²SCAN, and a calculation can end in one that is up to 0.1 eV per atom above the lowest.", "r²SCAN+rVV10 can choose the wrong magnetic order, or give one to a crystal that really has none."], "values": {"band_gap_eV": 2.25, "gap_type": "direct", "least_direct_gap_eV": 2.25}, "structure": {"cell": {"a": 7.019, "b": 12.12, "c": 7.615, "beta": 107.67}, "sites": [["K", "2a", 0, 0, 0], ["K", "4g", 0, 0.3303, 0], ["Ce", "4h", 0, 0.1685, 0.5], ["Ti", "2d", 0, 0.5, 0.5], ["S", "4i", 0.2659, 0, 0.698], ["S", "8j", 0.2235, 0.3461, 0.7041]], "relaxed_in": "r²SCAN+rVV10", "starting_structure": "a calculated one from the Alexandria database"}, "ground_state": {"method": "r²SCAN+rVV10", "program": "dft", "energy_above_hull_meV_per_atom": 56, "band_gap_eV": 0.23, "magnetic_order": "antiferromagnetic"}, "run_times": {"this_property": ["HSE06 single point with band energies (24 atoms, 18 k-points, bands at 6 k-points, spin-polarised): 16 min on 32 vCPUs (AMD EPYC)."]}}